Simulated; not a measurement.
{"formula": "Y2CBr2", "space_group": "P-3m1", "property": "electric field gradients and quadrupole couplings", "method": {"name": "r²SCAN+rVV10", "program": "dft", "known_error": "In our tests on 74 crystals, 83 quadrupole couplings of various elements lay typically 10% from the measured ones, and within 25% four times in five, though small ones can be far off."}, "notes": ["The gradients are for atoms at rest. Vzz is the tensor's principal value of largest size. A coupling is the size of eQVzz/h, for the isotope's tabulated quadrupole moment Q (Stone, IAEA, INDC(NDS)-0833, 2021).", "The remaining notes are on the crystal's structure and ground state.", "The gap in r²SCAN+rVV10 is typically 20 to 30% too narrow, by our tests."], "structure": {"cell": {"a": 3.75, "c": 9.727}, "sites": [["Y", "2d", "1/3", "2/3", 0.1369], ["C", "1a", 0, 0, 0], ["Br", "2d", "1/3", "2/3", 0.6658]], "relaxed_in": "r²SCAN+rVV10", "starting_structure": "a calculated one, made by putting other elements into a structure from the Materials Project or the Crystallography Open Database and relaxing it with the learned potential PET-OMat"}, "values": {"sites": {"Y": {"Vzz_1e21_V_per_m2": 0.68, "asymmetry": 0.0}, "C": {"Vzz_1e21_V_per_m2": 0.19, "asymmetry": 0.0}, "Br": {"Vzz_1e21_V_per_m2": 4.48, "asymmetry": 0.0, "Vzz_axis": "along c", "isotope": "79Br", "quadrupole_coupling_size_MHz": 33.4, "highest_NQR_line_MHz": 16.7}}}, "ground_state": {"method": "r²SCAN+rVV10", "program": "dft", "energy_above_hull_meV_per_atom": 0, "magnetic_order": "none"}, "notes_on_the_results": {"notes": ["By Löwdin's projections, Br's p orbital along the axis of Vzz holds 1.77 electrons, and the two across it 1.79 each on average. These counts move charge from anions to cations, so they compare only between sites with like neighbours, and to about 0.03 electron. In our tests an imbalance of under 0.2 electron followed the gradient poorly."]}, "run_times": {"this_property": ["r²SCAN+rVV10 single point with electric field gradients (5 atoms, 400 k-points): 9 s on 4 vCPUs (Intel Xeon).", "r²SCAN+rVV10 single point (5 atoms, 400 k-points): 11 s on 4 vCPUs (Intel Xeon).", "Together these used 80 vCPU-seconds."]}}